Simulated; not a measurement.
{"formula": "CaGdCuS3", "space_group": "Cmcm", "property": "Bader charges", "method": {"name": "r²SCAN, with Bader's analysis of the density", "program": "our DFT code", "known_error": "In our tests on over 100 crystals, our DFT code's and VASP's mean charges of an element differed by 0.01 e in the median, and by about 0.3 e at most, in perchlorates, where our DFT code's match a calculation with all the electrons."}, "notes": ["A Bader charge is not an oxidation state: in a salt it's usually smaller, and in an alloy it also counts how the atoms share the space.", "Our own script averages the atoms' charges, and gives any maximum of the density on a bond between two like atoms of a non-metal or metalloid to those atoms.", "The remaining notes are on the crystal's structure and ground state.", "The gap in r²SCAN is typically 20 to 30% too narrow, by our tests.", "r²SCAN can choose the wrong magnetic order, or give one to a crystal that really has none."], "caution": "The crystal's structure or ground state is in some doubt; see the notes after the results.", "values": {"mean_charges_e": {"Ca": 1.55, "Gd": 1.89, "Cu": 0.38, "S": -1.27}, "mean_basin_volumes_Å3": {"Ca": 13.9, "Gd": 16.1, "Cu": 13.2, "S": 27.6}}, "structure": {"cell": {"a": 3.865, "b": 12.571, "c": 10.37}, "sites": [["Ca", "4c", 0, 0.2461, 0.25], ["Gd", "4a", 0, 0, 0], ["Cu", "4c", 0, 0.5231, 0.25], ["S", "4c", 0, 0.9145, 0.25], ["S", "8f", 0, 0.3591, 0.5791]], "relaxed_in": "r²SCAN", "starting_structure": "a calculated one from the Alexandria database"}, "ground_state": {"method": "r²SCAN", "program": "our DFT code", "energy_above_hull_meV_per_atom": 8, "magnetic_order": "antiferromagnetic", "kind_of_order_is_decided_in_this_method": false}, "notes_on_the_results": {"notes": ["The remaining notes are on the crystal's structure and ground state.", "The magnetic order is undecided, since the lowest states are too close to rank with confidence.", "The gap depends on the order: in r²SCAN and on the same k-points, another state, with a net moment of 7.0 μB per formula unit, has a gap that is 0.23 eV narrower."]}, "run_times": {"this_property": ["Our DFT code, r²SCAN single point with Bader charges (12 atoms, 180 k-points, spin-polarised): 26 s on 16 vCPUs (AMD EPYC)."]}}